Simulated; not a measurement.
{"formula": "VMo5B4", "space_group": "P4/m", "property": "relaxed structure and formation energy", "method": {"name": "r²SCAN", "program": "dft", "known_error": "On alloys and other crystals with few anions or none in our tests, it missed measured formation enthalpies by 0.05 eV per atom and volumes by 1.5% on average. Its competing phases and elements may have used any of our builds. Put on one zero, their energies agreed within 0.13 meV per atom in nine of ten, but about one magnetic run in fifty ended in another state."}, "notes": ["A learned potential took the relaxation's first steps, and DFT finished it. No distortion of lower symmetry was looked for, except any that an order of spins or orbitals brings, so the crystal may be unstable against one.", "The hull is built from a list of measured and predicted phases of these elements, in the same method. Most of those were relaxed by a learned potential and then loosely by DFT, which in a few left the potential's cell as it was.", "In our tests the cohesive energies of 22 transition metals missed by 0.4 eV per atom on average, and a compound carries its elements' errors in proportion.", "The states at the Fermi level are averaged over about 0.1 eV.", "A label such as Mo1 counts that element's sites, in the structure's order.", "The formation energy is relative to bcc V, bcc Mo and α-rhombohedral B.", "Our list of phases has no other structure of this formula, so none was compared."], "values": {"formation_energy_eV_per_atom": -0.506, "energy_above_hull_meV_per_atom": 13, "cohesive_energy_eV_per_atom": 6.27, "band_gap_eV": 0.0, "states_at_fermi_level_per_eV_per_atom": 0.44, "unenhanced_sommerfeld_coefficient_mJ_per_K2_per_mol_of_atoms": 1.04, "density_g_per_cm3": 8.61, "volume_Å3_per_atom": 11.08, "magnetic_order": "none", "dimensions_of_bonding": 3, "is_polar": false, "nearest_neighbours_Å": {"B–B": 1.9, "Mo–B": 2.34, "V–B": 2.39}, "neighbours": {"V": "4 B at 2.39 Å, 8 Mo at 2.67 Å and 2 V at 3.13 Å", "Mo1": "4 B at 2.40 Å and 10 Mo (8 at 2.72 and 2 at 3.13 Å)", "Mo2": "6 B (2 at 2.34 and 4 at 2.37 Å), 2 V at 2.67 Å and 9 Mo at 2.72 to 3.15 Å", "B": "1 B at 1.90 Å, 7 Mo (2 at 2.34, 4 at 2.37 and 1 at 2.40 Å) and 1 V at 2.39 Å"}, "lowest_mixture_of_other_formulas": [{"formula": "VMo2B2", "space_group": "P4/mbm", "share_of_atoms": 0.5, "formation_energy_eV_per_atom": -0.619, "structure_is_by_analogy": true}, {"formula": "MoB", "space_group": "I4_1/amd", "share_of_atoms": 0.4, "formation_energy_eV_per_atom": -0.525, "structure_is_from": "the Materials Project"}, {"formula": "Mo", "share_of_atoms": 0.1}], "energy_above_that_mixture_meV_per_atom": 13}, "structure": {"cell": {"a": 5.945, "c": 3.133}, "sites": [["V", "1a", 0, 0, 0], ["Mo", "1c", 0.5, 0.5, 0], ["Mo", "4k", 0.1717, 0.3199, 0.5], ["B", "4j", 0.112, 0.6138, 0]], "relaxed_in": "r²SCAN", "before_relaxation": {"source": "a calculated one, made by putting other elements into a structure from the Materials Project or the Crystallography Open Database and relaxing it with the learned potential PET-OMat", "space_group": "P4/m", "cell": {"a": 5.955, "c": 3.146}, "sites": [["V", "1a", 0, 0, 0], ["Mo", "1c", 0.5, 0.5, 0], ["Mo", "4k", 0.1714, 0.3194, 0.5], ["B", "4j", 0.1122, 0.613, 0]]}}, "notes_on_the_results": {"notes": ["No lower state came from starting with parallel or opposed spins."]}, "run_times": {"relaxation_and_ground_state": ["r²SCAN single point, 9 runs (10 atoms): from 6 s (300 k-points, light settings) to 12 s (300 k-points, spin-polarised, light settings) on 4 vCPUs, summing to 78 s.", "r²SCAN single point, 4 runs (20 atoms, spin-polarised, light settings): from 6 s (144 k-points) to 14 s (192 k-points) on 16 vCPUs (AMD EPYC), summing to 37 s.", "r²SCAN relaxation (10 atoms, 350 k-points, 5 steps): 7 s on 16 vCPUs (AMD EPYC).", "r²SCAN single point with band energies (10 atoms, 400 k-points, bands at 256 k-points): 6 s on 16 vCPUs (AMD EPYC).", "Together these used 19 vCPU-minutes."]}}